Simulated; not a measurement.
{"formula": "Fe14O15", "space_group": "P-1", "property": "a calculation that gave no result", "of": {"calculation": "the dielectric response"}, "method": {"name": "the dielectric response, for the crystal as relaxed in r²SCAN+U (U = 2.5 eV on Fe)", "program": "dft"}, "notes": ["Perturbation theory here doesn't take r²SCAN+U with spin. So this calculation moves atoms for the vibrations and the Born charges, and takes the electronic permittivity from HSE06, or failing that from PBEsol. It also repeats the whole in PBEsol, for comparison.", "The remaining notes are on the crystal's structure and ground state.", "In our tests on oxides, the gap in r²SCAN with a U missed measured ones by 0.5 eV on average, and was about as often too wide as too narrow.", "r²SCAN+U can choose the wrong magnetic order, or give one to a crystal that really has none.", "With a U, an order of the d orbitals can distort a crystal far more than it really does."], "caution": "The crystal's structure or ground state is in some doubt; see the notes after the results.", "structure": {"cell": {"a": 6.807, "b": 6.823, "c": 8.019, "alpha": 114.44, "beta": 114.88, "gamma": 90.29}, "sites": [["Fe", "2i", 0.0416, 0.431, 0.6764], ["Fe", "2i", 0.1194, 0.304, 0.0007], ["Fe", "2i", 0.1605, 0.1682, 0.3208], ["Fe", "2i", 0.2441, 0.0412, 0.6729], ["Fe", "2i", 0.3023, 0.8813, 0.9974], ["Fe", "2i", 0.3706, 0.7602, 0.3264], ["Fe", "2i", 0.4302, 0.6312, 0.6736], ["O", "1a", 0, 0, 0], ["O", "2i", 0.0914, 0.8851, 0.3464], ["O", "2i", 0.112, 0.7311, 0.6503], ["O", "2i", 0.1723, 0.6104, 0.9893], ["O", "2i", 0.263, 0.4572, 0.333], ["O", "2i", 0.3322, 0.3256, 0.6382], ["O", "2i", 0.3756, 0.1692, 0.9831], ["O", "2i", 0.4564, 0.0817, 0.3306]], "relaxed_in": "r²SCAN+U (U = 2.5 eV on Fe)", "starting_structure": "a calculated one from the Materials Project"}, "ground_state": {"method": "r²SCAN+U", "program": "dft", "energy_above_hull_meV_per_atom": 29, "magnetic_order": "antiferromagnetic"}, "notes_on_the_results": {"notes": ["It was stopped before it finished.", "The remaining notes are on the crystal's structure and ground state.", "The crystal's relaxation began in space group I4/m with 29 atoms in the primitive cell, and didn't keep that symmetry.", "The lowest calculated mixture of competing phases rests on the fitted energy of Fe, with which that metal's compounds are usually off by 0.1 eV for each of its atoms, and seldom by over 0.3. Alloys and other metal-rich compounds of Fe are left out in r²SCAN+U, and one of them might lower the mixture."]}, "run_times": {"this_calculation": ["r²SCAN+U finite-difference Γ-point phonons with their ground state, unfinished (58 atoms, 48 k-points, spin-polarised): 13 h on 16 vCPUs (AMD EPYC)."]}}